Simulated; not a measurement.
{"subject": "A step of wet etching: the Si–N bond of Si(NHSiH₃)(NH₂)₂–NH₂, attacked in water by H₂PO₄⁻, with 3 further water molecules", "context": "The cluster is a free molecule that stands for one site of silicon nitride, with no lattice to hold it. The etchant is met in hot phosphoric acid. Clusters and etchants are crossed systematically, so this needn't be a workable etch, and one step's rate isn't a film's etch rate.", "cluster_smiles": "N[Si:1](N)(N[SiH3])[NH2:2]", "etchant_smiles": "[O-:3]P(O)(O)=O", "numbered_atoms": "1 is the centre, 2 leaves it, and 3 or an atom like it attacks. Protons on N, O, S and halogens are free to move, so the names are of the starting forms.", "total_charge": -1, "method": {"search": "A learned potential (OrbMol-v2), with a correction for the solvent that we fitted to DFT, searched at random for the complexes, intermediates and saddles, with protons passing directly or by way of the other molecules. It kept only paths on which the named etchant breaks the named bond, though a water may bind the centre too, and which leave the cluster's other bonds whole. So an attack by another of the molecules, on another bond or on a capping group may be faster. Most of that search ran on a quicker network that we taught to copy the potential, which then refined the lowest. All structures are closed shells, so no path by way of radicals, or of the solid's own electrons and holes, was searched.", "structures_and_vibrations": "B3LYP-D4 in PySCF, in a C-PCM continuum of water with SMD's radii (but at least 2 Å for metals), then converged the lowest candidates, followed each saddle downhill to both its ends by relaxations in short steps, and gave the vibrations, by differences of its forces. Its basis is def2-SVP on H to F, and def2-TZVP on heavier atoms without the main groups' f functions, with diffuse functions on N, chalcogens and halogens. Every structure, vibration and energy here is from DFT or beyond. ", "energies": "Final energies are single points by PySCF, in the def2-TZVPD basis with density fitting, in SMD's continuum of water at 25 °C, with SMD18's radii for Br and I and at least 2 Å for each metal. Elements past Kr have def2's scalar-relativistic core potentials, and there is no other relativity, no spin–orbit coupling and no counterpoise correction. The second continuum is C-PCM, with 1.2 times the van der Waals radii (1.32 Å for H, and at least 2.4 Å for metals) and no surface tensions. The values in a vacuum are on the same structures. There most ions with two or more negative charges don't bind their last electrons, which only the basis holds in. CCSD(T) is a composite estimate of its basis limit in a vacuum, with ωB97M-V's solvation energy added: Hartree–Fock in quadruple zeta, MP2's correlation extrapolated from triple and quadruple zeta (both by PySCF), and Psi4's DLPNO-CCSD(T) less its local MP2 in triple zeta, with its normal cut-offs, but for a tight one on pairs and looser ones on triples. The bases are jun-cc-pV(n+d)Z for H, B to F and Al to Cl, cc-pwCVnZ for the d block, and aug-cc-pwCVnZ less its highest diffuse shell for the heavier p block, with core potentials from Cu on. The d block's outer cores and the heavier p block's d shells are correlated, and other cores are frozen. On 14 small reactions of ours, the local approximation was 0.014 eV (0.6% of their mean size) from canonical CCSD(T) on average, and at most 0.04 eV (3%), and bound every complex a little too weakly.", "charges_and_bond_orders": "Charges, Wiberg's bond orders (both in intrinsic atomic orbitals) and frontier levels are ωB97M-V's in SMD. Atoms are numbered by their lines in that point's own structure, and angles are in degrees.", "free_energies": "A free energy adds to each method's energy the zero-point and thermal terms of a rigid rotor and harmonic oscillator, with Grimme's free-rotor entropy for soft modes, at 1 mol/L. Each state is the lowest arrangement that was found for it, with no symmetry number or entropy of conformers, so values are for one bond. Changes of conformer and of hydrogen bonds, the moves of protons away from an intermediate's centre or within the reactants' and products' complexes, and a metal's uptake of water are all taken to be fast.", "barriers_and_rates": "The barrier is the largest rise in free energy along the path, from the separate reactants, their complex, or any intermediate that is reached before that rise's top. B3LYP-D4, with estimated thermal terms, judges which minima off the path are so reached. But where such a minimum seemed deep enough to raise the barrier, and its way in lay within about 30 kJ/mol of that top, ωB97M-V at 25 °C settles it for all methods. Every method's barrier is along the path that is lowest by ωB97M-V, which needn't be its own lowest. Rates are Eyring's, with no tunnelling or recrossing. The continuum is that of pure water at 25 °C at every temperature, which is a rough stand-in for a hot or concentrated bath, and its own entropy is counted in the energy. Bringing molecules together costs a gas's entropy here, so a barrier from the separate reactants probably grows too fast with temperature, by roughly 15 kJ/mol in 100 K, and these rates give no reliable activation energy."}, "known_errors": "These calculations missed their check against measurements, in every method. On 31 measured rates of molecules in water, ωB97M-V's barriers are 13 kJ/mol (17%) off on average, which is over a hundredfold in rate. It orders 49 of 53 clearly different pairs of molecules' rates rightly, but its differences are about as far off as the measured ones are large. Against 19 etch rates of Si, Ge and their compounds, each taken as one site's barrier, it's 27 kJ/mol (30%) off, and orders only 16 of 21 clear pairs rightly, so it doesn't predict selectivities. Its 22 activation energies are 30 kJ/mol (51%) too low on average. No molecule tested an oxidation, fluoride's attack on Si, or any bond of Si or Ge but Si–O, and nothing tested HfO₂, ZrO₂, a low-k film or any III–V compound but AlN. For Si–N bonds, ωB97M-V's barriers are 38 kJ/mol (40%) too low on average against six etch rates of silicon nitride, and they wrongly make it faster than silica in dilute HF. In our own tests, three new searches in place of the one, with an earlier and less thorough way of following them up, moved 102 barriers by 4 kJ/mol (6%) on average, 13 of them by over 10, and by at most 26. Converging and vibrating the structures again in a triple-zeta basis on every atom moved 21 smaller cases' barriers by 1.2 kJ/mol (1.4%) on average, and by at most 4. The forces leave out the grid's response. Adding it, on a finer grid, moved 34 structures' free energies by 0.3 kJ/mol on average (0.4% of a typical barrier), and by at most 3.", "separate_reactants": {"about": "The zero of every level is the cluster alone at 1 mol/L, and the etchant together with its waters at 1 mol/L, each in the continuum.", "cluster": {"centre": "Si2", "centre's_charge": 1.74, "centre's_neighbours": [{"atoms": "Si2–N4", "group": "NH₂, which leaves", "length_ang": 1.72, "bond_order": 0.81, "charge": -1.05, "hydrogen_bonds_accepted": 0}, {"atoms": "Si2–N1", "group": "NH₂", "length_ang": 1.723, "bond_order": 0.79, "charge": -1.05, "hydrogen_bonds_accepted": 0, "angle_from_the_leaving_atom": 123}, {"atoms": "Si2–N3", "group": "NH₂", "length_ang": 1.719, "bond_order": 0.81, "charge": -1.06, "hydrogen_bonds_accepted": 0, "angle_from_the_leaving_atom": 104}, {"atoms": "Si2–N5", "group": "NH(Si)", "length_ang": 1.733, "bond_order": 0.74, "charge": -1.2, "hydrogen_bonds_accepted": 0, "angle_from_the_leaving_atom": 104}], "highest_filled_eV": -9.282, "lowest_empty_eV": 0.824}, "etchant_with_its_waters": {"molecules": "H₂PO₄⁻ + 3 H₂O", "highest_filled_eV": -10.132}}, "mechanism": "associative: the centre takes a new group, and the bond breaks afterwards", "lowest_path_found": [{"point": "the reactants' complex", "molecules": "Si₂H₁₁N₄⁺ + HPO₄²⁻ + 3 H₂O", "free_energy_at_25_C_kJ_per_mol": {"ωB97M-V": 13.7, "PBE0-D3(BJ)": 1.5, "r²SCAN-D4": 2.6, "LC-ωPBE-D3(BJ)": 6.1}, "energy_without_thermal_terms_by_ωB97M-V_kJ_per_mol": -47.5, "centre": "Si2", "centre's_charge": 1.78, "centre's_neighbours": [{"atoms": "Si2–N6", "group": "NH₃, which leaves", "length_ang": 1.824, "bond_order": 0.57, "charge": -0.82, "hydrogen_bonds_accepted": 0}, {"atoms": "Si2–N1", "group": "NH₂", "length_ang": 1.721, "bond_order": 0.8, "charge": -1.01, "hydrogen_bonds_accepted": 1, "angle_from_the_leaving_atom": 100}, {"atoms": "Si2–N3", "group": "NH₂", "length_ang": 1.693, "bond_order": 0.87, "charge": -1.04, "hydrogen_bonds_accepted": 0, "angle_from_the_leaving_atom": 112}, {"atoms": "Si2–N4", "group": "NH(Si)", "length_ang": 1.695, "bond_order": 0.84, "charge": -1.2, "hydrogen_bonds_accepted": 0, "angle_from_the_leaving_atom": 106}]}, {"point": "saddle 1", "what": "Between the two ends of its descents, Si2–O11 forms.", "unstable_mode_per_cm": "92i", "that_mode_mostly_changes": ["Si2–O11"], "free_energy_at_25_C_kJ_per_mol": {"ωB97M-V": 29.0, "PBE0-D3(BJ)": 25.6, "r²SCAN-D4": 25.1, "LC-ωPBE-D3(BJ)": 23.1}, "energy_without_thermal_terms_by_ωB97M-V_kJ_per_mol": -40.9, "centre": "Si2", "centre's_charge": 1.74, "centre's_neighbours": [{"atoms": "Si2–N6", "group": "NH₃, which leaves", "length_ang": 1.859, "bond_order": 0.53, "charge": -0.79, "hydrogen_bonds_accepted": 0}, {"atoms": "Si2–N1", "group": "NH₂", "length_ang": 1.732, "bond_order": 0.8, "charge": -1.06, "hydrogen_bonds_accepted": 0, "angle_from_the_leaving_atom": 102}, {"atoms": "Si2–N3", "group": "NH₂", "length_ang": 1.726, "bond_order": 0.8, "charge": -1.0, "hydrogen_bonds_accepted": 1, "angle_from_the_leaving_atom": 109}, {"atoms": "Si2–N4", "group": "NH(Si)", "length_ang": 1.706, "bond_order": 0.83, "charge": -1.17, "hydrogen_bonds_accepted": 0, "angle_from_the_leaving_atom": 109}, {"atoms": "Si2–O11", "group": "O(P)", "length_ang": 2.387, "bond_order": 0.17, "charge": -1.05, "hydrogen_bonds_accepted": 0, "angle_from_the_leaving_atom": 81}]}, {"point": "intermediate 1", "what": "an adduct", "molecules": "Si₂H₁₂PN₄O₄⁻ + 3 H₂O", "free_energy_at_25_C_kJ_per_mol": {"PBE0-D3(BJ)": -23.0, "r²SCAN-D4": -25.6, "LC-ωPBE-D3(BJ)": -28.9}, "energy_without_thermal_terms_by_ωB97M-V_kJ_per_mol": -97.0, "note": "It's the same molecule as intermediate 2, but for its conformer and any protons away from the centre, with a like group named as the one that leaves. So no saddle need be crossed between them.", "centre": "Si2", "centre's_charge": 1.71, "centre's_neighbours": [{"atoms": "Si2–N6", "group": "NH₃, which leaves", "length_ang": 2.057, "bond_order": 0.38, "charge": -0.77, "hydrogen_bonds_accepted": 0}, {"atoms": "Si2–N1", "group": "NH₂", "length_ang": 1.757, "bond_order": 0.73, "charge": -1.0, "hydrogen_bonds_accepted": 1, "angle_from_the_leaving_atom": 88}, {"atoms": "Si2–N3", "group": "NH₂", "length_ang": 1.751, "bond_order": 0.75, "charge": -1.01, "hydrogen_bonds_accepted": 1, "angle_from_the_leaving_atom": 88}, {"atoms": "Si2–N4", "group": "NH(Si)", "length_ang": 1.739, "bond_order": 0.76, "charge": -1.18, "hydrogen_bonds_accepted": 0, "angle_from_the_leaving_atom": 88}, {"atoms": "Si2–O10", "group": "O(P)", "length_ang": 1.772, "bond_order": 0.52, "charge": -0.99, "hydrogen_bonds_accepted": 0, "angle_from_the_leaving_atom": 178}]}, {"point": "saddle 2", "what": "Between the two ends of its descents, Si2–N6 breaks.", "unstable_mode_per_cm": "118i", "that_mode_mostly_changes": ["Si2–N6"], "free_energy_at_25_C_kJ_per_mol": {"ωB97M-V": -14.6, "PBE0-D3(BJ)": -14.7, "r²SCAN-D4": -17.7, "LC-ωPBE-D3(BJ)": -16.0}, "energy_without_thermal_terms_by_ωB97M-V_kJ_per_mol": -79.2, "centre": "Si2", "centre's_charge": 1.76, "centre's_neighbours": [{"atoms": "Si2–N6", "group": "NH₃, which leaves", "length_ang": 2.678, "bond_order": 0.14, "charge": -0.84, "hydrogen_bonds_accepted": 0}, {"atoms": "Si2–N1", "group": "NH₂", "length_ang": 1.735, "bond_order": 0.76, "charge": -1.0, "hydrogen_bonds_accepted": 1, "angle_from_the_leaving_atom": 81}, {"atoms": "Si2–N3", "group": "NH₂", "length_ang": 1.733, "bond_order": 0.77, "charge": -1.01, "hydrogen_bonds_accepted": 1, "angle_from_the_leaving_atom": 80}, {"atoms": "Si2–N4", "group": "NH(Si)", "length_ang": 1.717, "bond_order": 0.78, "charge": -1.18, "hydrogen_bonds_accepted": 0, "angle_from_the_leaving_atom": 80}, {"atoms": "Si2–O10", "group": "O(P)", "length_ang": 1.691, "bond_order": 0.62, "charge": -0.98, "hydrogen_bonds_accepted": 0, "angle_from_the_leaving_atom": 177}]}, {"point": "the products' complex", "molecules": "Si₂H₈PN₃O₄²⁻ + NH₄⁺ + 3 H₂O", "free_energy_at_25_C_kJ_per_mol": {"ωB97M-V": -53.9, "PBE0-D3(BJ)": -60.8, "r²SCAN-D4": -63.1, "LC-ωPBE-D3(BJ)": -62.2}, "energy_without_thermal_terms_by_ωB97M-V_kJ_per_mol": -115.1, "centre": "Si2", "centre's_charge": 1.78, "centre's_neighbours": [{"atoms": "Si2–N6", "group": "NH₄, which leaves", "length_ang": 4.046, "bond_order": 0, "charge": -0.62, "hydrogen_bonds_accepted": 0}, {"atoms": "Si2–N1", "group": "NH₂", "length_ang": 1.725, "bond_order": 0.78, "charge": -1.03, "hydrogen_bonds_accepted": 1}, {"atoms": "Si2–N3", "group": "NH₂", "length_ang": 1.7, "bond_order": 0.85, "charge": -1.04, "hydrogen_bonds_accepted": 0}, {"atoms": "Si2–N4", "group": "NH(Si)", "length_ang": 1.718, "bond_order": 0.77, "charge": -1.2, "hydrogen_bonds_accepted": 0}, {"atoms": "Si2–O11", "group": "O(P)", "length_ang": 1.651, "bond_order": 0.68, "charge": -0.99, "hydrogen_bonds_accepted": 0}], "imaginary_modes_counted_as_real_per_cm": ["40i"]}], "barrier": {"at_25_C_kJ_per_mol": {"ωB97M-V": 29.0, "PBE0-D3(BJ)": 25.6, "r²SCAN-D4": 25.1, "LC-ωPBE-D3(BJ)": 23.1, "ωB97M-V in C-PCM": 40.4}, "range_over_the_methods_kJ_per_mol": 17.3, "that_range_as_percent_of_ωB97M-V's_barrier": 60, "by_ωB97M-V_it_runs": "from the separate reactants to saddle 1", "its_parts_by_ωB97M-V_kJ_per_mol": {"energy_in_a_vacuum": -21.8, "the_continuum": -19.1, "zero_point_energy": 15.4, "thermal_enthalpy": -1.8, "minus_T_times_entropy": 56.3}, "the_same_rise_by_the_structures'_B3LYP-D4_kJ_per_mol": 31.6}, "rates": [{"celsius": 25, "barrier_by_ωB97M-V_kJ_per_mol": 29.0, "log10_of_the_rate_per_second_with_1_mol_per_L_of_etchant": {"ωB97M-V": 7.7, "PBE0-D3(BJ)": 8.3, "r²SCAN-D4": 8.4, "LC-ωPBE-D3(BJ)": 8.7, "ωB97M-V in C-PCM": 5.7}, "log10_of_the_dilute_rate_constant_from_the_separate_reactants_by_ωB97M-V_L_per_mol_s": 7.7}, {"celsius": 80, "barrier_by_ωB97M-V_kJ_per_mol": 40.0, "log10_of_the_rate_per_second_with_1_mol_per_L_of_etchant": {"ωB97M-V": 6.9, "PBE0-D3(BJ)": 7.5, "r²SCAN-D4": 7.5, "LC-ωPBE-D3(BJ)": 7.8, "ωB97M-V in C-PCM": 5.3}}, {"celsius": 160, "barrier_by_ωB97M-V_kJ_per_mol": 56.3, "log10_of_the_rate_per_second_with_1_mol_per_L_of_etchant": {"ωB97M-V": 6.2, "PBE0-D3(BJ)": 6.6, "r²SCAN-D4": 6.7, "LC-ωPBE-D3(BJ)": 6.9, "ωB97M-V in C-PCM": 4.8}}], "another_path": {"mechanism": "associative: the centre takes a new group, and the bond breaks afterwards", "points": ["the reactants' complex", {"point": "saddle 3", "what": "Between the two ends of its descents, Si2–O11 forms.", "unstable_mode_per_cm": "95i", "that_mode_mostly_changes": ["Si2–O11"], "free_energy_at_25_C_kJ_per_mol": {"ωB97M-V": 30.0, "PBE0-D3(BJ)": 29.2, "r²SCAN-D4": 26.2, "LC-ωPBE-D3(BJ)": 24.6}, "energy_without_thermal_terms_by_ωB97M-V_kJ_per_mol": -44.5, "centre": "Si2", "centre's_charge": 1.73, "centre's_neighbours": [{"atoms": "Si2–N6", "group": "NH₂, which leaves", "length_ang": 1.724, "bond_order": 0.81, "charge": -0.99, "hydrogen_bonds_accepted": 1}, {"atoms": "Si2–N1", "group": "NH₃", "length_ang": 1.861, "bond_order": 0.52, "charge": -0.79, "hydrogen_bonds_accepted": 0, "angle_from_the_leaving_atom": 109}, {"atoms": "Si2–N3", "group": "NH₂", "length_ang": 1.742, "bond_order": 0.78, "charge": -1.06, "hydrogen_bonds_accepted": 0, "angle_from_the_leaving_atom": 99}, {"atoms": "Si2–N4", "group": "NH(Si)", "length_ang": 1.713, "bond_order": 0.82, "charge": -1.17, "hydrogen_bonds_accepted": 0, "angle_from_the_leaving_atom": 132}, {"atoms": "Si2–O11", "group": "O(P)", "length_ang": 2.294, "bond_order": 0.2, "charge": -1.01, "hydrogen_bonds_accepted": 1, "angle_from_the_leaving_atom": 80}]}, {"point": "intermediate 2", "what": "an adduct", "molecules": "Si₂H₁₂PN₄O₄⁻ + 3 H₂O", "free_energy_at_25_C_kJ_per_mol": {"ωB97M-V": -25.9, "PBE0-D3(BJ)": -25.5, "r²SCAN-D4": -29.0, "LC-ωPBE-D3(BJ)": -32.1}, "energy_without_thermal_terms_by_ωB97M-V_kJ_per_mol": -92.8, "note": "It's the same molecule as intermediate 1, but for its conformer and any protons away from the centre, with a like group named as the one that leaves. So no saddle need be crossed between them.", "centre": "Si2", "centre's_charge": 1.71, "centre's_neighbours": [{"atoms": "Si2–N6", "group": "NH₂, which leaves", "length_ang": 1.764, "bond_order": 0.71, "charge": -1.0, "hydrogen_bonds_accepted": 1}, {"atoms": "Si2–N1", "group": "NH₂", "length_ang": 1.728, "bond_order": 0.8, "charge": -1.04, "hydrogen_bonds_accepted": 0, "angle_from_the_leaving_atom": 118}, {"atoms": "Si2–N3", "group": "NH₃", "length_ang": 2.049, "bond_order": 0.39, "charge": -0.77, "hydrogen_bonds_accepted": 0, "angle_from_the_leaving_atom": 87}, {"atoms": "Si2–N4", "group": "NH(Si)", "length_ang": 1.744, "bond_order": 0.74, "charge": -1.18, "hydrogen_bonds_accepted": 0, "angle_from_the_leaving_atom": 119}, {"atoms": "Si2–O7", "group": "O(P)", "length_ang": 1.772, "bond_order": 0.51, "charge": -0.99, "hydrogen_bonds_accepted": 0, "angle_from_the_leaving_atom": 94}]}, "intermediate 1", "saddle 2", "the products' complex"], "barrier_at_25_C_kJ_per_mol": {"ωB97M-V": 30.0, "PBE0-D3(BJ)": 29.2, "r²SCAN-D4": 26.2, "LC-ωPBE-D3(BJ)": 24.6, "ωB97M-V in C-PCM": 45.7}}, "net_reaction": {"about": "That bond's reaction with the neutral reagent, between separate molecules in the continuum with no explicit water, each at 1 mol/L but for water, which is pure. The form of N[Si](N)(N[SiH3])OP(=O)(O)O that is used has NH₃(Si) and O(P) in place of the named form's NH₂(Si) and OH(P), since none was found that is clearly lower by ωB97M-V. Against eight measured equilibria, ωB97M-V's net reactions are 28 kJ/mol (109%) too favourable for the four in which HF replaces a borate's OH, and 6 (47%) off on average for the rest.", "smiles": "N[Si](N)(N)N[SiH3] + O=P(O)(O)O >> N + N[Si](N)(N[SiH3])OP(=O)(O)O", "free_energy_at_25_C_kJ_per_mol": {"ωB97M-V": -78.1, "PBE0-D3(BJ)": -80.9, "r²SCAN-D4": -83.0, "LC-ωPBE-D3(BJ)": -83.8, "CCSD(T)": -78.3}, "energy_without_thermal_terms_by_ωB97M-V_kJ_per_mol": -94.5}, "other_saddles_or_held_points": {"about": "These are the structures' own B3LYP-D4 energies, with no thermal terms, above the reactants' complex. None is on the paths above.", "list": [{"between": ["the products' complex", "an adduct"], "is_a_saddle": true, "energy_kJ_per_mol": -18.1, "changing_bonds_ang": ["Si–N 2.81"]}, {"between": ["intermediate 1", "an adduct"], "is_a_saddle": true, "energy_kJ_per_mol": -17.1, "changing_bonds_ang": ["N–H 1.40", "O–H 1.13"]}, {"between": ["intermediate 2", "an adduct"], "is_a_saddle": true, "energy_kJ_per_mol": -9.1, "changing_bonds_ang": ["N–H 1.41", "O–H 1.13"]}]}, "starts_in_the_search": 9172, "series": ["Si–NH₂, with NH₂ or NHSiH₃ on the centre, in which what changes is the number of NHSiH₃ groups on the centre", "Si(NHSiH₃)(NH₂)₂–NH₂ with each etchant"], "structures_ang": {"the separate cluster": ["N -0.501 1.489 0.628", "Si 0.413 0.029 0.599", "N 2.025 0.571 0.354", "N 0.536 -1.035 1.945", "N -0.399 -0.903 -0.616", "Si -1.293 -0.331 -1.976", "H -0.137 2.301 1.121", "H -1.515 1.454 0.710", "H 2.795 -0.093 0.399", "H 2.219 1.297 -0.332", "H -0.263 -1.604 2.216", "H 1.068 -0.753 2.766", "H -0.229 -1.908 -0.598", "H -1.598 -1.494 -2.849", "H -0.539 0.672 -2.774", "H -2.581 0.309 -1.592"], "the reactants' complex": ["N 0.389 1.902 0.546", "Si 0.512 1.236 -1.036", "N 0.835 2.384 -2.238", "N 1.617 -0.042 -1.179", "Si 3.160 -0.062 -1.970", "N -1.147 0.501 -1.213", "O -1.435 -1.406 0.680", "P -1.632 -0.840 2.103", "O -1.736 -1.928 3.158", "O -2.764 0.181 2.142", "O -0.246 -0.059 2.469", "O -2.966 2.075 0.286", "O 0.871 -2.612 0.236", "O 0.346 -3.687 2.868", "H 1.249 2.298 0.930", "H -0.376 2.560 0.714", "H 0.558 3.357 -2.124", "H 0.926 2.134 -3.221", "H 1.388 -0.915 -0.682", "H 3.750 -1.404 -1.746", "H 4.083 0.970 -1.432", "H 3.038 0.174 -3.432", "H -1.349 0.180 -2.166", "H -1.273 -0.321 -0.543", "H -0.012 0.637 1.795", "H -2.920 1.365 0.995", "H -3.903 2.138 0.048", "H -1.898 1.168 -0.926", "H 0.730 -3.287 -0.443", "H -0.029 -2.190 0.382", "H 0.656 -3.429 1.976", "H -0.420 -3.076 3.021"], "saddle 1": ["N -0.512 -1.051 -3.407", "Si -0.598 -0.404 -1.802", "N -1.181 1.189 -2.117", "N -1.337 -1.665 -0.922", "Si -1.618 -1.851 0.780", "N 1.199 -0.298 -1.337", "O -0.364 1.172 2.814", "P 0.071 1.252 1.364", "O -0.083 2.825 0.982", "O 1.537 0.875 1.112", "O -0.836 0.463 0.410", "O 0.357 -0.804 4.448", "O 2.600 -1.054 2.712", "O 0.721 3.177 -1.605", "H -0.148 -1.992 -3.546", "H -0.201 -0.451 -4.169", "H -1.718 1.622 -1.370", "H -1.660 1.307 -3.010", "H -1.630 -2.457 -1.494", "H -2.716 -1.066 1.391", "H -0.419 -1.867 1.647", "H -2.124 -3.266 0.843", "H 1.615 -1.236 -1.345", "H 1.723 0.247 -2.031", "H 0.242 3.015 0.062", "H 1.403 0.126 -0.390", "H 0.053 -0.082 3.827", "H -0.258 -1.537 4.296", "H 2.249 -0.361 2.096", "H 1.897 -1.102 3.395", "H 1.618 2.825 -1.711", "H 0.118 2.449 -1.923"], "intermediate 1": ["N 0.722 1.083 0.370", "Si -0.939 0.608 0.043", "N -1.660 1.068 -1.484", "N -1.865 -0.124 1.319", "Si -2.150 -1.813 1.525", "N -1.514 2.443 0.770", "O 0.175 -2.883 -2.095", "P 0.697 -1.799 -1.201", "O 1.412 -2.532 0.043", "O -0.491 -0.995 -0.565", "O 1.693 -0.832 -1.825", "O 0.659 1.351 -3.163", "O 1.734 -0.808 2.093", "O 4.041 -0.236 -0.642", "H 0.919 2.057 0.589", "H 1.376 0.781 -0.353", "H -2.329 1.835 -1.522", "H -2.009 0.297 -2.051", "H -2.375 0.472 1.967", "H -3.085 -1.936 2.680", "H -0.942 -2.605 1.861", "H -2.807 -2.469 0.364", "H -1.166 2.614 1.719", "H -1.166 3.214 0.191", "H 1.601 -1.928 0.815", "H -2.533 2.548 0.812", "H -0.176 1.398 -2.635", "H 1.105 0.569 -2.760", "H 2.648 -0.581 2.316", "H 1.381 -0.024 1.570", "H 3.173 -0.474 -1.060", "H 3.871 -0.300 0.309"], "saddle 2": ["N 0.549 1.063 0.499", "Si -0.951 0.397 -0.064", "N -1.573 1.087 -1.527", "N -2.005 -0.167 1.170", "Si -2.231 -1.811 1.650", "N -1.856 2.732 0.883", "O 0.322 -2.962 -2.162", "P 0.785 -1.909 -1.207", "O 1.357 -2.659 0.089", "O -0.477 -1.111 -0.665", "O 1.817 -0.917 -1.707", "O 0.844 1.268 -3.099", "O 2.142 -0.802 1.847", "O 3.956 -0.226 -0.214", "H 0.498 1.962 0.974", "H 1.263 1.127 -0.228", "H -2.095 1.958 -1.468", "H -2.083 0.434 -2.123", "H -2.550 0.522 1.680", "H -3.202 -1.801 2.776", "H -0.980 -2.455 2.123", "H -2.789 -2.670 0.573", "H -1.620 2.890 1.866", "H -1.460 3.520 0.363", "H 1.652 -2.026 0.810", "H -2.873 2.826 0.814", "H -0.021 1.322 -2.624", "H 1.267 0.487 -2.672", "H 2.952 -0.603 1.328", "H 1.504 -0.112 1.509", "H 3.198 -0.500 -0.797", "H 4.659 -0.867 -0.398"], "the products' complex": ["N 1.651 -1.898 -0.247", "Si 0.520 -0.779 -0.913", "N -0.838 -1.715 -1.327", "N 0.963 0.172 -2.274", "Si 1.282 1.869 -2.265", "N -3.138 -0.170 0.706", "O -0.492 2.031 1.904", "P 0.086 0.625 1.806", "O -0.925 -0.455 2.222", "O 1.433 0.458 2.491", "O 0.339 0.414 0.214", "O 3.664 0.312 1.026", "O -2.352 2.487 0.055", "O 0.129 -2.967 1.977", "H 1.915 -2.692 -0.829", "H 2.489 -1.486 0.168", "H -1.167 -2.480 -0.744", "H -1.564 -1.361 -1.944", "H 1.067 -0.304 -3.169", "H 2.354 2.240 -1.303", "H 0.084 2.682 -1.924", "H 1.726 2.250 -3.631", "H -2.311 -0.371 1.352", "H -2.999 0.794 0.328", "H -1.627 2.372 0.739", "H -4.023 -0.220 1.219", "H 2.821 0.393 1.555", "H 3.535 0.906 0.272", "H -0.310 -2.100 2.161", "H -1.883 2.568 -0.789", "H 0.724 -2.730 1.225", "H -3.152 -0.845 -0.064"], "saddle 3": ["N -1.620 -0.198 -0.705", "Si -0.500 -1.413 0.151", "N -1.629 -2.690 0.509", "N 0.490 -2.176 -1.019", "Si 1.582 -1.507 -2.184", "N -0.181 -0.869 1.756", "O 2.310 2.196 -1.270", "P 1.080 1.730 -0.538", "O 1.160 2.435 0.924", "O -0.254 2.139 -1.175", "O 1.070 0.202 -0.287", "O -2.371 2.992 0.210", "O 3.270 -0.583 1.114", "O -1.072 1.776 2.357", "H -2.421 0.038 -0.109", "H -2.012 -0.621 -1.553", "H -2.076 -3.183 -0.262", "H -2.307 -2.555 1.258", "H 0.279 -3.166 -1.150", "H 1.783 -2.629 -3.155", "H 1.032 -0.385 -2.981", "H 2.942 -1.166 -1.706", "H -0.402 -1.534 2.496", "H 0.712 -0.422 1.942", "H 0.375 2.227 1.498", "H -1.163 0.709 -0.982", "H -1.561 2.777 -0.330", "H -2.344 3.951 0.343", "H 2.488 -0.306 0.571", "H 3.974 -0.724 0.465", "H -1.671 2.141 1.666", "H -0.962 0.815 2.147"], "intermediate 2": ["N 0.287 1.738 1.111", "Si -0.744 0.416 0.694", "N -1.666 0.711 2.500", "N -2.287 0.632 -0.090", "Si -2.559 0.566 -1.789", "N -0.294 -1.187 1.276", "O 0.035 0.198 -0.883", "P 1.192 -0.582 -1.595", "O 2.537 -0.210 -0.785", "O 0.954 -2.073 -1.505", "O 1.380 -0.015 -2.979", "O 0.885 2.624 -3.270", "O 2.395 -1.179 1.746", "O 2.467 -3.589 0.172", "H 0.109 2.385 1.873", "H 0.893 2.145 0.406", "H -2.425 0.045 2.671", "H -2.077 1.646 2.577", "H -3.111 0.834 0.472", "H -1.864 1.628 -2.566", "H -4.021 0.781 -1.989", "H -2.221 -0.737 -2.418", "H -0.832 -1.597 2.038", "H -0.200 -1.887 0.538", "H 2.561 -0.551 0.150", "H -1.013 0.615 3.283", "H -0.056 2.713 -3.059", "H 1.065 1.652 -3.156", "H 2.670 -0.569 2.447", "H 1.384 -1.147 1.722", "H 2.636 -2.940 0.880", "H 1.921 -3.068 -0.470"]}, "run_times": ["search by a learned potential (OrbMol-v2) plus a model of solvation (32 atoms): 899 s on 32 vCPUs (Intel Xeon).", "convergence of saddles, with the descents to their ends, by B3LYP-D4 in C-PCM water, in PySCF, 6 runs (32 atoms): 732 to 1,319 s each on 16 vCPUs (AMD EPYC).", "relaxation of the lowest candidates by B3LYP-D4 in C-PCM water, in PySCF, 6 runs (32 atoms): 70 to 587 s each on 16 vCPUs (AMD EPYC, Intel Xeon).", "vibrations by B3LYP-D4 in C-PCM water, in PySCF, 7 runs (32 atoms): 897 to 1,249 s each on 32 vCPUs (AMD EPYC, Intel Xeon).", "search by a learned potential (OrbMol-v2) plus a model of solvation, 3 runs (16 to 20 atoms): 227 to 438 s each on 16 vCPUs (AMD EPYC).", "relaxation of the lowest candidates by B3LYP-D4 in C-PCM water, in PySCF, 4 runs (4 to 16 atoms): 19 to 199 s each on 4 vCPUs (AMD EPYC, Intel Xeon).", "vibrations by B3LYP-D4 in C-PCM water, in PySCF, 3 runs (16 to 20 atoms): 174 to 366 s each on 16 vCPUs (AMD EPYC, Intel Xeon).", "search by a learned potential (OrbMol-v2) plus a model of solvation, 2 runs (4 to 8 atoms): 14 to 161 s each on 4 vCPUs (AMD EPYC).", "vibrations by B3LYP-D4 in C-PCM water, in PySCF, 2 runs (4 to 8 atoms): 12 to 79 s each on 4 vCPUs (AMD EPYC).", "relaxation of the lowest candidates by B3LYP-D4 in C-PCM water, in PySCF (20 atoms): 379 s on 8 vCPUs (AMD EPYC).", "def2-TZVPD single points in PySCF, in four functionals in SMD water, and in ωB97M-V also in C-PCM and a vacuum, 7 runs (32 atoms): 835 to 1,076 s each on 8 vCPUs (AMD EPYC, Intel Xeon).", "def2-TZVPD single points in PySCF, in four functionals in SMD water, and in ωB97M-V also in C-PCM and a vacuum, 5 runs (4 to 20 atoms): 14 to 644 s each on 4 vCPUs (AMD EPYC)."]}